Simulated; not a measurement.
{"formula": "FrZn2F6", "space_group": "P-31m", "property": "orbital make-up of the electronic states", "method": {"name": "r²SCAN, with Löwdin's projections of the states", "program": "our DFT code", "known_error": "In our tests on 61 crystals, our DFT code and VASP agreed within 0.05 eV on a centre and 1 point on a share nine times in ten, but another choice of orbitals often changes a share by 10 to 60% of itself, and typically moves a centre by 0.1 eV, or by 0.3 for an early metal's d and 0.7 for a metal's p."}, "notes": ["Our DFT code projects the states on free atoms' orbitals, made orthogonal by Löwdin's method, and our own script averages over energy, so counts and shares are approximate.", "A shell's centre is the mean energy of the middle 80% of its filled states, over all its element's atoms, and its marks are the means around their 10% and 90% points. Its count includes its share of the bonds, so a formally empty shell has one too.", "What a shell has below the lowest energy that is counted, as in the 2s bands of N, O and F, is left out, so its count can be short.", "In our tests against measurement (in arXiv:1505.05245 and arXiv:2007.11150), r²SCAN put the d states of Zn and Cd 1.6 to 3.2 eV too high.", "Energies are from the Fermi level, and states are counted down to −12 eV, or −17 for Zn 3d. A shell may have gaps between its marks, so its centre is a mean and needn't be a level. Weight in a distant band can pull a mark far out, and the centre too.", "Densities of states are of both spins, and are converged to about 5%, except beside narrow peaks and in dips. Those at the Fermi level are averaged over about 0.1 eV, so beside a steep edge they take in its tail.", "The empty d shell of Fr isn't projected on, though those of Ca, Sr and Ba are. So the other atoms' figures take in part of that weight, and can read up to about a fifth higher than they would beside one of those three.", "The rest of the states lies in shells that aren't named, such as most elements' outer s, or in no orbital, as between the atoms. Most metals' empty p shells aren't projected on, so their neighbours' counts and shares take in part of that weight.", "The values leave out spin–orbit coupling.", "The remaining notes are on the crystal's structure and ground state.", "Nearly all the compounds of Fr from which the hull is built are copies of like elements' compounds, so a missing competing phase is likelier than usual.", "Without a U, r²SCAN can turn an insulating oxide or halide with moments into a metal.", "r²SCAN can give a metal moments that are too large, or that the real one lacks, and can choose the wrong order."], "caution": "The crystal's structure or ground state is in some doubt; see the notes after the results.", "structure": {"cell": {"a": 5.318, "c": 6.684}, "sites": [["Fr", "1a", 0, 0, 0], ["Zn", "2d", "1/3", "2/3", 0.5], ["F", "6k", 0.3956, 0, 0.3329]], "relaxed_in": "r²SCAN", "starting_structure": "a guess, made by putting other elements into another crystal's structure, with its cell estimated from like compounds, by learned potentials and a fit to DFT's volumes"}, "values": {"filled_shells": {"Zn 3d": {"electrons_per_atom": 9.8, "centre_eV": -3.91, "lower_mark_eV": -5.1, "upper_mark_eV": -1.2}, "F 2p": {"electrons_per_atom": 5.7, "centre_eV": -2.27, "lower_mark_eV": -4.8, "upper_mark_eV": -0.7}}, "states_at_the_fermi_level_per_eV_per_atom": 0.48, "mean_states_per_eV_per_atom_in_ranges_from_the_fermi_level": {"−1.5 to 0 eV": 1.22, "−0.3 to 0 eV": 0.35, "0 to 0.3 eV": 0.37, "0 to 1.5 eV": 0.073}, "shares_at_the_fermi_level_percent": {"F 2p": 70, "Zn 3d": 29, "the rest": 1}, "states_at_the_fermi_level_per_eV_per_atom_of_its_element": {"Zn 3d": 0.63, "F 2p": 0.5}}, "ground_state": {"method": "r²SCAN", "program": "our DFT code", "energy_above_hull_meV_per_atom": 21, "magnetic_order": "ferromagnetic", "kind_of_order_is_decided_in_this_method": false}, "notes_on_the_results": {"notes": ["Within 1.5 eV of the Fermi level the density of states, per eV and atom and averaged over about 0.1 eV, is highest (3.48) at −1.45 eV. It stays above half of that from −1.63 to −1.23 eV, which reaches beyond those 1.5 eV. Within 1.5 eV of the Fermi level it is lowest (0.000) at the upper end of that range.", "The remaining notes are on the crystal's structure and ground state.", "The magnetic order is undecided, since the lowest states are too close to rank with confidence.", "The Zn ions lie on a symmetry axis and, by a rough count from the net moment, may have their d level partly filled. Uniform strains that split it led to no clearly lower state, but no run started from a Jahn–Teller distortion that alternates from ion to ion. So r²SCAN could have missed a gap that needs such a distortion, or an order of the orbitals or charges."]}, "run_times": {"this_property": ["Our DFT code, r²SCAN single point with density of states (9 atoms, 384 k-points, 1,960-point k-mesh for the density of states, spin-polarised): 42 s on 16 vCPUs (Intel Xeon)."]}}